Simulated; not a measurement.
{"formula": "Zr2Ru12Si7", "space_group": "P-6", "property": "optical response and colour of a metal", "method": {"name": "r²SCAN", "program": "dft", "known_error": "In our tests on 21 metals, its reflectance near 633 nm missed the measured one by 4 percentage points in the median, but by 19 to 28 in copper, TiN and AuAl₂, and in an earlier test by 38 in VN."}, "notes": ["The spectrum is that of independent particles, without local fields or spin–orbit coupling. The free electrons' damping isn't calculated, but taken as 0.1 eV. The transitions between bands are smeared by 0.1 eV, and their lifetimes, which would smooth peaks and dips, are left out.", "A reflectance is a flat surface's at normal incidence, and the colour is that of its mirror reflection in daylight. They and ε are means over polarisations. The film is free-standing and has that mean ε, and the sunlight is AM1.5G. The sphere is far smaller than the wavelength, and a value for a range is a mean over photon energy.", "The lowest plasmon is taken as the first energy at which ε₁ rises through zero with an ε₂ under 2, or under 5 if that zero is sharp. The strongest peak of energy loss can lie far higher. Over 8 eV ε₁ often grazes zero, so the plasmon can be many eV wide, and another zero could have counted. Its energy hasn't been tested against measurement."], "structure": {"cell": {"a": 9.446, "c": 3.887}, "sites": [["Zr", "1a", 0, 0, 0], ["Zr", "1d", "1/3", "2/3", 0.5], ["Ru", "3j", 0.0967, 0.3943, 0], ["Ru", "3j", 0.3872, 0.2107, 0], ["Ru", "3k", 0.0503, 0.7699, 0.5], ["Ru", "3k", 0.5548, 0.1223, 0.5], ["Si", "1e", "2/3", "1/3", 0], ["Si", "3j", 0.081, 0.6293, 0], ["Si", "3k", 0.2656, 0.0429, 0.5]], "relaxed_in": "r²SCAN", "starting_structure": "a calculated one from the Alexandria database"}, "values": {"unscreened_plasma_energy_of_free_electrons_eV": 2.02, "least_unscreened_plasma_energy_over_polarisations_eV": 1.11, "polarisation_of_plasmon_and_onset": "along c", "lowest_plasmon_eV": 22.33, "interband_onset_eV": null, "reflectance_percent": {"450 nm": 56, "550 nm": 56, "633 nm": 55, "650 nm": 55}, "permittivity_at_633_nm": {"ε1": 3.8, "ε2": 24}, "interband_ε2": {"0.5 eV": 95, "0.75 eV": 54, "1 eV": 40, "1.25 eV": 35, "1.5 eV": 31, "2 eV": 24, "3 eV": 18, "5 eV": 9.8}, "colour_CIELAB": {"L*": 79, "a*": -2, "b*": -1, "C*": 2}, "sunlight_absorbed_by_an_opaque_piece_percent": 40, "daylight_through_a_10_nm_film_percent": 17, "width_of_hyperbolic_range_eV": 0.0, "absorption_of_a_small_sphere_in_water_um2_per_um3": {"400 to 700 nm": 12, "700 to 1350 nm": 4.4}, "mean_interband_ε2_from_800_to_2500_nm": 46}, "ground_state": {"method": "r²SCAN", "program": "dft", "energy_above_hull_meV_per_atom": 70, "magnetic_order": "none"}, "notes_on_the_results": {"notes": ["The free electrons' plasma energy is 2.02 eV (1.1 across c and 3.1 along c). The plasmon is given for light polarised along c, where the crystal conducts best. That polarisation's ε₁ first rises through zero at 1.31 eV, but with an ε₂ of 21 that is too damped to count as a plasmon. The lowest zero that is sharp, or has little loss, is the plasmon at 22.33 eV.", "For light polarised along c, the ε₂ of the transitions between bands is already over 1 at 0.3 eV, the lowest energy that is looked at, so no onset is given. A clear window, in which it stays under 1 just above the plasmon, is looked for only where the plasmon lies under 5 eV.", "At 633 nm, depending on the polarisation, it reflects 56% across c and 52% along c, a contrast of 3 points by the unrounded values.", "The absorption of a small sphere of it in water has no strong, clear peak between 0.5 and 5 eV, but rises to 49 μm² per μm³ by 5 eV. The sphere's plasmon needs ε₁ near −3.5 and a small ε₂.", "From 0.70 eV to 1.30 eV, ε₁ is negative for one polarisation and positive for another, and that is the widest of several such stretches. But to count as hyperbolic it has to be larger in size than ε₂ in both, and no such range is 0.05 eV wide. Within that stretch it comes nearest at 1.12 eV, where ε is 6.9 + 42i across c and −7.0 + 28i along c."]}, "run_times": {"this_property": ["r²SCAN single point with independent-particle optics (21 atoms, 275 k-points, 288 bands, k·p interpolation between the k-points): 70 s on 16 vCPUs (AMD EPYC)."]}}